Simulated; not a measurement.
{"formula": "Rb2NaNpSe4", "space_group": "P2/m", "property": "refractive index and optical absorption", "method": {"name": "r²SCAN+rVV10 by independent particles, moved to HSE06's gap, without excitons, local fields, phonons or spin–orbit coupling", "program": "dft", "known_error": "We have no test on magnets, and in our tests on 54 other crystals with direct gaps over 1.2 eV, it missed the refractive index measured below the gap by 3% on average."}, "notes": ["In a magnet one shift for all transitions is crude, and those within an ion's own shell, which colour many such crystals, are missing. With Np, spin–orbit coupling could lower the edge by anything from almost nothing to about 1.2 eV, and no value from this spectrum is corrected for that. If p, d or f levels of Np form a band edge, spin–orbit coupling mixes them, which can brighten a weak or forbidden transition, though not one that parity forbids, and can shrink the spread between polarisations. r²SCAN+rVV10 misplaces the f levels of Np, so the transitions from or to them are unreliable.", "Spin–orbit coupling, which is left out, splits a partly filled f shell, and may change the gap and this spectrum markedly.", "The onsets share the error of HSE06's gap. We have no test on such magnets, and in our tests on four magnetic dioxides of actinides HSE06 missed the measured gap by 0.3 eV on average.", "The remaining notes are on the crystal's structure and ground state.", "A partly filled 5f shell has several states in r²SCAN, and a calculation can end in one that is up to 0.1 eV per atom above the lowest, with another gap and another ranking of the magnetic orders.", "The ground state's moments on neptunium are the spins alone, without the orbital moments that spin–orbit coupling brings. The real moments on neptunium, and their order, may be quite different, or they may vanish.", "r²SCAN puts the filled 5f levels of neptunium too high and the empty ones too low, so the real gap may be much wider than r²SCAN's.", "With spin–orbit coupling a gap in r²SCAN+rVV10 is usually too narrow, so it needn't be nearer the real one than the gap without.", "r²SCAN+rVV10 can choose the wrong magnetic order, or give one to a crystal that really has none."], "caution": "Some of these results are doubtful; see the notes after them.", "structure": {"cell": {"a": 7.315, "b": 4.293, "c": 8.172, "beta": 107.29}, "sites": [["Rb", "1a", 0, 0, 0], ["Rb", "1e", 0.5, 0.5, 0], ["Na", "1f", 0, 0.5, 0.5], ["Np", "1g", 0.5, 0, 0.5], ["Se", "2m", 0.2649, 0, 0.694], ["Se", "2n", 0.2852, 0.5, 0.3045]], "relaxed_in": "r²SCAN+rVV10", "starting_structure": "a calculated one from the Alexandria database"}, "values": {"refractive_index_at_long_wavelengths": 2.6, "electronic_permittivity": 6.78, "refractive_index_at_589_nm": 2.44, "refractive_index_at_589_nm_by_polarisation": {"at 45° from c": 2.24, "along b": 2.31, "at 28° from a": 2.76}, "birefringence_at_long_wavelengths": 0.496, "birefringence_at_589_nm": 0.528, "abbe_number": null, "onset_of_direct_absorption_at_1_per_μm_eV": 1.04, "onset_above_band_gap_eV": 0.17, "onset_of_direct_absorption_at_10_per_μm_eV": 1.32, "direct_absorption_at_589_nm_per_μm": 11, "efficiency_of_an_ideal_solar_cell_0.5_μm_thick_by_direct_absorption_percent": 25.0}, "ground_state": {"method": "r²SCAN+rVV10", "program": "dft", "energy_above_hull_meV_per_atom": 77, "magnetic_order": "antiferromagnetic"}, "notes_on_the_results": {"notes": ["Every transition is moved up by 0.26 eV, which makes the least direct gap 0.99 eV, as in HSE06. The band gap in HSE06 is 0.87 eV, and without phonons nothing is absorbed between the two.", "The transition across r²SCAN+rVV10's least direct gap is weak: its Kane energy 2|p|²/m is 0.03 eV, as a mean over polarisations. The first transition at that point whose mean Kane energy is 1 eV or more lies 2.58 eV higher.", "Some polarisation reaches 1 per μm at 0.99 eV, and at 1.30 eV all of them do, a spread of 0.32 eV. The first polarisation lies at 16° from c and the last at 39° from a, 84° apart.", "Up to 8 eV, the mean ε₂, smoothed by 0.1 eV, has peaks of 5.0 at 1.4 eV, 5.4 at 3.1 eV, 4.4 at 5.3 eV and 4.0 at 6.5 eV.", "Light of 589 nm lies above the direct gap, so the index there is the real part of a complex one, which we haven't tested and which can change fast with the wavelength. The mean index rises by 0.0015 from 656 to 486 nm, for an Abbe number of 937.3, which doesn't count, since the crystal absorbs at or near those wavelengths.", "Sunlight (AM1.5G) offers 52.1 mA/cm² above the band gap of 0.87 eV, of which a film 500 nm thick on a mirror, with no reflection at its front, absorbs 46.6 by direct transitions. With only the radiative loss of a perfect absorber with that gap, a film's efficiency would be 25.0%."]}, "run_times": {"this_property": ["HSE06 single point with band energies, 2 runs (16 atoms, 18 k-points, bands at 9 k-points, spin-polarised): 19 to 30 min each on 16 vCPUs (Intel Xeon).", "PBEsol+U single point, 6 runs (16 atoms, 6 k-points, spin-polarised): 12 to 39 s each on 4 vCPUs, summing to 2.0 min.", "PBEsol+U search for the lowest filling of the orbitals (16 atoms, 6 k-points, spin-polarised, light settings): 2.1 min on 4 vCPUs (Intel Xeon).", "r²SCAN+rVV10 single point with independent-particle optics, 2 runs (16 atoms, 80 k-points, spin-polarised): 1.9 min (1 k-point for the optics, 50 empty bands) and 19 min (110 empty bands, k·p interpolation between the k-points) on 16 vCPUs.", "Together these used 19 vCPU-hours."]}}